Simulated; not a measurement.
{"formula": "KAlO2", "space_group": "Fd-3m", "property": "phonon spectrum", "method": {"name": "harmonic phonons by finite displacements in r²SCAN", "program": "Our DFT code for the forces and phonopy 4.13 for the interpolation, with our own scripts for the force constants and sums", "known_error": "In our tests of r²SCAN, 11 of 136 crystals with a measured structure had an imaginary mode, and in 7 crystals whose lowest mode was at 20i to 73i cm⁻¹, VASP's lay within 9 cm⁻¹ of it."}, "notes": ["The force constants are from frozen waves at 8 distinct wavevectors, on a superlattice that is at least 22 Å across.", "The LO–TO splitting is from Born charges and ε∞ found by perturbation theory in our DFT code with r²SCAN.", "The optical frequencies at Γ are without the shift of the longitudinal modes.", "The zone's boundary is listed only where a wave doubles the cell.", "The dispersion's lines are in the reciprocal axes of the conventional cell, and run from Γ up to the wave that doubles the primitive cell. A point with * is interpolated, which is least sure for the lowest branches, and can make a real mode imaginary. At ζ = 0 the longitudinal modes have their shift for that direction.", "A negative frequency is an imaginary one.", "The remaining notes are on the crystal's structure and ground state.", "A real form can lie above another if it is made at high pressure or temperature. DFT can also misrank two forms, as r²SCAN puts rutile above anatase, and hcp Co above bcc.", "The gap in r²SCAN is typically 20 to 30% too narrow, by our tests."], "caution": "Some of these results are doubtful; see the notes after them.", "values": {"has_imaginary_modes": true, "most_imaginary_frequency_cm-1": -178, "most_imaginary_at": "Γ", "highest_frequency_cm-1": 1027, "optical_frequencies_at_gamma_cm-1": [-178, -178, -178, -38, -38, -38, 94, 94, 94, 291, 291, 386, 386, 386, 605, 605, 605, 950, 950, 950, 975], "highest_longitudinal_frequency_at_gamma_cm-1": 1027, "frequencies_at_zone_boundary_cm-1": {"L": [-178, -110, -110, -39, -39, 11, 85, 85, 128, 216, 216, 229, 229, 292, 364, 364, 379, 570, 609, 609, 950, 950, 1006, 1013], "X": [-140, -140, -41, -41, 70, 70, 82, 82, 178, 178, 248, 248, 282, 282, 310, 310, 485, 485, 616, 616, 950, 950, 1016, 1016]}, "dispersion_cm-1": {"(ζ, 0, 0)": {"ζ = 0": [-178, -178, -178, -38, -38, 0, 0, 0, 94, 94, 94, 134, 291, 291, 386, 386, 445, 605, 605, 605, 950, 950, 975, 1027], "ζ = 1/4*": [-169, -169, -163, -38, -38, 64, 64, 64, 89, 94, 94, 145, 285, 293, 381, 381, 446, 594, 606, 606, 950, 950, 980, 1026], "ζ = 1/2": [-152, -152, -109, -39, -39, 78, 85, 88, 88, 141, 141, 190, 265, 296, 362, 362, 451, 563, 610, 610, 950, 950, 992, 1026], "ζ = 3/4*": [-143, -143, -40, -40, 68, 79, 83, 83, 93, 210, 210, 230, 245, 295, 333, 333, 462, 523, 615, 615, 950, 950, 1006, 1023], "ζ = 1": [-140, -140, -41, -41, 70, 70, 82, 82, 178, 178, 248, 248, 282, 282, 310, 310, 485, 485, 616, 616, 950, 950, 1016, 1016]}, "(ζ, ζ, 0)": {"ζ = 0": [-178, -178, -178, -38, -38, 0, 0, 0, 94, 94, 94, 134, 291, 291, 386, 386, 445, 605, 605, 605, 950, 950, 975, 1027], "ζ = 1/4*": [-171, -156, -138, -41, -35, 45, 71, 83, 91, 91, 113, 171, 281, 290, 376, 379, 436, 584, 606, 613, 950, 950, 985, 1024], "ζ = 1/2": [-156, -72, -43, -37, 32, 61, 69, 84, 99, 139, 165, 230, 276, 283, 356, 357, 425, 541, 610, 624, 950, 950, 1002, 1019], "ζ = 3/4*": [-145, -46, -40, 47, 48, 82, 82, 96, 134, 152, 199, 241, 266, 308, 328, 335, 452, 501, 613, 624, 949, 950, 1014, 1016], "ζ = 1": [-140, -140, -41, -41, 70, 70, 82, 82, 178, 178, 248, 248, 282, 282, 310, 310, 485, 485, 616, 616, 950, 950, 1016, 1016]}, "(ζ, ζ, ζ)": {"ζ = 0": [-178, -178, -178, -38, -38, 0, 0, 0, 94, 94, 94, 134, 291, 291, 386, 386, 445, 605, 605, 605, 950, 950, 975, 1027], "ζ = 1/8*": [-178, -165, -165, -36, -36, 39, 39, 67, 93, 93, 93, 146, 289, 289, 383, 383, 440, 600, 605, 605, 950, 950, 979, 1026], "ζ = 1/4": [-178, -135, -135, -36, -36, 55, 89, 89, 98, 98, 121, 194, 281, 281, 375, 375, 426, 586, 607, 607, 950, 950, 988, 1023], "ζ = 3/8*": [-178, -115, -115, -37, -37, 29, 86, 86, 127, 166, 166, 257, 261, 261, 367, 367, 401, 573, 609, 609, 950, 950, 999, 1018], "ζ = 1/2": [-178, -110, -110, -39, -39, 11, 85, 85, 128, 216, 216, 229, 229, 292, 364, 364, 379, 570, 609, 609, 950, 950, 1006, 1013]}}, "density_of_states": {"bin_width_cm-1": 100, "percent_of_modes": [17, 10, 13, 9, 4, 4, 8, 0, 0, 10, 7], "percent_imaginary": 18.3}, "mean_frequency_cm-1": null, "zero_point_energy_meV_per_atom": null, "vibrational_entropy_J_per_K_mol_atoms": null, "isochoric_heat_capacity_J_per_K_mol_atoms": null}, "structure": {"origin_choice": 2, "cell": {"a": 7.981}, "sites": [["K", "8a", 0.125, 0.125, 0.125], ["Al", "8b", 0.375, 0.375, 0.375], ["O", "16d", 0.5, 0.5, 0.5]], "relaxed_in": "r²SCAN", "starting_structure": "a calculated one from the Materials Project"}, "ground_state": {"method": "r²SCAN", "program": "our DFT code", "energy_above_hull_meV_per_atom": 80, "magnetic_order": "none"}, "notes_on_the_results": {"notes": ["There are imaginary modes at 8 of the 8 wavevectors that were calculated. The lowest calculated mode is 178i cm⁻¹ at Γ. It has 100% of its kinetic energy on O. O moves furthest. So the crystal would distort at 0 K, unless zero-point motion prevents it. Heat can make such a structure stable, which harmonic phonons can't show.", "The sums over the modes don't count as values, since they need every mode to be real. With every imaginary mode, which is 18.3% of all, taken as a real one of the same size, the sums over the zone give a mean frequency of 361 cm⁻¹, a zero-point energy of 67.2 meV per atom, and at 298 K an entropy of 27.4 and a heat capacity of 18.8 J/(K·mol of atoms). The lowest gap in the spectrum runs from 626 to 949 cm⁻¹.", "The remaining notes are on the crystal's structure and ground state.", "The crystal lies 80 meV per atom above another structure of this formula, a measured one (COD 2105200) in space group Pbca."]}, "run_times": {"this_property": ["Our DFT code, r²SCAN single point, 31 runs: from 9 s (8 atoms, 4×4×4 k-mesh) to 44 s (32 atoms, 16 k-points) on 4 vCPUs (Intel Xeon), summing to 13 min.", "Our DFT code, r²SCAN DFPT permittivity and Born charges with their ground state (8 atoms, 4×4×4 k-mesh, further k-points of its own for the field's response): 11 s on 4 vCPUs (Intel Xeon).", "phonopy, phonon spectrum and thermal properties from given force constants (8 atoms): 2 s on 4 vCPUs (AMD EPYC).", "phonopy, phonon density of states from given force constants (8 atoms): 3 s on 4 vCPUs (AMD EPYC).", "phonopy, phonon dispersion from given force constants (8 atoms): 2 s on 4 vCPUs (AMD EPYC).", "Together these used 54 vCPU-minutes."]}}